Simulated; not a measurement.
{"formula": "CaAg2Ga4", "space_group": "C2/m", "property": "plasma frequency and Fermi velocity", "method": {"name": "r²SCAN", "program": "The DFT code and BoltzTraP2 26.3.1", "known_error": "In our tests on 28 metals, its plasma frequencies missed the measured ones by 13% in the median and were mostly too high, most of all in the magnets Fe and FeSn, at 1.7 and 2.6 times the measured."}, "notes": ["BoltzTraP2 interpolated the bands from 3309 irreducible k-points. The sums over the Fermi surface are at 300 K, without spin–orbit coupling. The plasma frequency is Drude's, unscreened. All electrons are taken to have one mean free path λ, which isn't calculated. Correlations that make electrons heavier are left out."], "values": {"plasma_frequency_eV": 5.36, "rms_fermi_velocity_1e5_m_per_s": 7.74, "resistivity_times_mean_free_path_1e-16_ohm_m2": 14.2, "lowest_plasma_frequency_eV": 4.71, "highest_plasma_frequency_eV": 6.26, "resistivity_times_mean_free_path_along_best_axis_1e-16_ohm_m2": 11.4, "resistivity_times_mean_free_path_along_worst_axis_1e-16_ohm_m2": 16.8}, "structure": {"cell": {"a": 9.244, "b": 6.702, "c": 5.174, "beta": 123.25}, "sites": [["Ca", "2a", 0, 0, 0], ["Ag", "4i", 0.4308, 0, 0.1809], ["Ga", "8j", 0.1846, 0.194, 0.6544]], "relaxed_in": "r²SCAN", "starting_structure": "a calculated one from the Alexandria database"}, "ground_state": {"method": "r²SCAN", "program": "dft", "energy_above_hull_meV_per_atom": 112, "magnetic_order": "none"}, "notes_on_the_results": {"notes": ["The plasma frequency is 6.26 eV at 11° from the normal to the bc plane, 4.97 at 11° from c and 4.71 along b, with a root mean square of 5.36. On their own k-mesh, these sums have 0.35 states per eV and atom at the Fermi level.", "The resistivity times λ is 11.4 × 10⁻¹⁶ Ω m² at 14° from the normal to the bc plane, 15.7 at 14° from c and 16.8 along b, with a harmonic mean of 14.2."]}, "run_times": {"this_property": ["r²SCAN single point with band energies, 8 runs (7 atoms, 392 k-points): from 9 s (bands at 165 k-points) to 23 s (bands at 1,234 k-points) on 16 vCPUs, summing to 2.1 min.", "BoltzTraP2, band interpolation and Boltzmann transport, 3 runs (7 atoms, 4 bands): from 8 s (165 irreducible k-points) to 11 s (1,234 irreducible k-points) on 4 vCPUs (AMD EPYC), summing to 28 s.", "BoltzTraP2, band interpolation and Boltzmann transport (7 atoms, 4 bands, 3,309 irreducible k-points): 30 s on 32 vCPUs (AMD EPYC).", "Together these used 52 vCPU-minutes."]}}